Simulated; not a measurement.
{"formula": "RbZnRuCl6", "space_group": "P312", "property": "band gap", "method": {"name": "HSE06, without phonons or spin–orbit coupling", "program": "dft", "known_error": "In our one test on a magnet of a 4d or 5d metal HSE06's gap was about 2 eV wider than the measured one, and in 44 magnetic insulators of 3d metals it missed by 0.7 eV on average."}, "notes": ["An atomic sphere holds only a third to three quarters of a 4d or 5d ion's spin.", "The remaining notes are on the crystal's structure and ground state.", "r²SCAN+rVV10 can choose the wrong magnetic order, or give one to a crystal that really has none."], "caution": "The crystal's structure or ground state is in some doubt; see the notes after the results.", "structure": {"cell": {"a": 6.231, "c": 7.3}, "sites": [["Rb", "1a", 0, 0, 0], ["Zn", "1d", "1/3", "2/3", 0.5], ["Ru", "1f", "2/3", "1/3", 0.5], ["Cl", "6l", 0.3716, 0.0104, 0.313]], "relaxed_in": "r²SCAN+rVV10", "starting_structure": "a calculated one from the Alexandria database"}, "values": {"band_gap_eV": 2.05, "gap_type": null, "least_direct_gap_eV": null, "sizes_of_the_largest_moments_within_atomic_spheres_μB": {"Ru": 0.75}}, "ground_state": {"method": "r²SCAN+rVV10", "program": "dft", "energy_above_hull_meV_per_atom": 46, "band_gap_eV": 0.58, "magnetic_order": "ferromagnetic", "kind_of_order_is_decided_in_this_method": false}, "notes_on_the_results": {"notes": ["Whether the gap is direct is left open, since the calculated cell, of 18 atoms, is nearly 2 copies of a smaller one, whose bands it folds together.", "The remaining notes are on the crystal's structure and ground state.", "A distortion to a lower symmetry shifts atoms by up to 0.08 Å, which is averaged out in the structure that is given.", "The ground state leaves out spin–orbit coupling, which is strong on Ru, and can change or remove the moments, and with them the order and any gap."]}, "run_times": {"this_property": ["HSE06 single point with band energies (18 atoms, 18 k-points, bands at 4 k-points, spin-polarised): 2.6 min on 16 vCPUs (Intel Xeon)."]}}